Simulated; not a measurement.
{"formula": "Ca3AuSn3", "space_group": "C2/m", "property": "plasma frequency and Fermi velocity", "method": {"name": "r²SCAN", "program": "The DFT code and BoltzTraP2 26.3.1", "known_error": "In our tests on 28 metals, its plasma frequencies missed the measured ones by 13% in the median and were mostly too high, most of all in the magnets Fe and FeSn, at 1.7 and 2.6 times the measured."}, "notes": ["BoltzTraP2 interpolated the bands from 2881 irreducible k-points. The sums over the Fermi surface are at 300 K, without spin–orbit coupling. The plasma frequency is Drude's, unscreened. All electrons are taken to have one mean free path λ, which isn't calculated. Correlations that make electrons heavier are left out."], "values": {"plasma_frequency_eV": 2.59, "rms_fermi_velocity_1e5_m_per_s": 5.34, "resistivity_times_mean_free_path_1e-16_ohm_m2": 41.0, "lowest_plasma_frequency_eV": 1.75, "highest_plasma_frequency_eV": 3.55, "resistivity_times_mean_free_path_along_best_axis_1e-16_ohm_m2": 24.0, "resistivity_times_mean_free_path_along_worst_axis_1e-16_ohm_m2": 78.6}, "structure": {"cell": {"a": 11.27, "b": 4.723, "c": 15.394, "beta": 109.48}, "sites": [["Ca", "4i", 0.0381, 0, 0.3838], ["Ca", "4i", 0.0965, 0, 0.9201], ["Ca", "4i", 0.2397, 0, 0.2341], ["Au", "4i", 0.2508, 0, 0.614], ["Sn", "4i", 0.3632, 0, 0.4611], ["Sn", "4i", 0.3829, 0, 0.9236], ["Sn", "4i", 0.4714, 0, 0.7664]], "relaxed_in": "r²SCAN", "starting_structure": "a calculated one from the Alexandria database"}, "ground_state": {"method": "r²SCAN", "program": "dft", "energy_above_hull_meV_per_atom": 0, "magnetic_order": "none"}, "notes_on_the_results": {"notes": ["The plasma frequency is 3.55 eV along b, 2.12 at 6° from the normal to the bc plane and 1.75 at 6° from c, with a root mean square of 2.59. On their own k-mesh, these sums have 0.25 states per eV and atom at the Fermi level.", "The resistivity times λ is 24.0 × 10⁻¹⁶ Ω m² along b, 53.2 at 5° from the normal to the bc plane and 78.6 at 5° from c, with a harmonic mean of 41.0."]}, "run_times": {"this_property": ["r²SCAN single point with band energies, 10 runs (14 atoms, 144 k-points): from 18 s (bands at 64 k-points) to 1.8 min (bands at 1,441 k-points) on 16 vCPUs (AMD EPYC), summing to 10 min.", "BoltzTraP2, band interpolation and Boltzmann transport, 5 runs (14 atoms): from 2 s (6 bands, 64 irreducible k-points) to 33 s (7 bands, 2,881 irreducible k-points) on 4 vCPUs (Intel Xeon), summing to 47 s.", "Together these used 2.8 vCPU-hours."]}}